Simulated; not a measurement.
{"reaction": "NbF4(NCO) → NbF4 + NCO", "what": "Loss of NCO from tetrafluoro(isocyanato)niobium as a radical, in the gas", "ligands": {"NCO": "isocyanato"}, "about": "Each species is calculated as one uncharged molecule in vacuum, in its lowest form found, whatever its form in a real solid, liquid or vapour. Molecules are chosen to fill series, and some have never been made.", "series": ["Loss of X from NbF4X as a radical, in the gas"], "method": {"program": "The DFT code, in Gaussian basis sets, with all electrons and scalar relativity (X2C).", "structures": "Shapes, conformers and spins were searched with the learned potential OrbMol-v2. The lowest few of each spin were then relaxed in PBE0-D3(BJ), which also gave the harmonic vibrations. That used x2c-TZVPPall on C and H, and the energies' basis on other atoms.", "energies": "Single points on those structures, each with a search for lower electronic states, in x2c-TZVPPall (quadruple zeta from K on) with added diffuse functions, and with no counterpoise correction. Open shells are unrestricted, and so is a singlet where that lowers it. Each species has the spin that is lowest in ωB97M-V, which is the main method. ωB97M(2) is a double hybrid. Its second-order term can fail badly for a partly filled d shell, above all in the first row.", "CCSD(T)": "On restricted Hartree–Fock orbitals, in x2c-TZVPPall, plus MP2's change on going to x2c-QZVPPall with added diffuse functions. Hf to Hg instead have cc-pwCVTZ-PP and cc-pwCVQZ-PP, with core potentials. The valence is correlated, with any shells just under it, and the rest is frozen. It isn't extrapolated to a complete basis.", "thermal_terms": "An ideal gas at 1 bar, of rigid rotors with PBE0-D3(BJ)'s unscaled harmonic vibrations. The entropy of modes under about 100 cm⁻¹ is damped by Grimme's formula. Only one conformer counts, so entropies and free energies of floppy molecules are rough. All the methods share these terms, and the spin–orbit shift.", "charges_and_bond_orders": "Intrinsic charges and spin populations come from the DFT code's own form of intrinsic atomic orbitals, and bond orders are Wiberg–Mayer indices in similar orbitals.", "spin_orbit_coupling": "Its shift is that of self-consistent two-component PBE0, in a triple-zeta basis with spin–orbit core potentials on heavy atoms. A light degenerate radical has its first-order lowering instead, and a free F, Cl or Br atom has its hydride's shift plus that lowering (an atom's from the DFT code's built-in PBE atom)."}, "check_against_measurements": "This reaction counts as unchecked, as the check had too few cases like it. On 30 measured transition metals' bond enthalpies (nearly all to F, Cl or methyl, and none of them to Zr or Hf), ωB97M-V is off by a mean of 18 kJ/mol (4.8%), and passes the marks that were set beforehand.", "check_of_the_search": "Of 139 random reactions that were searched again, with 2.5 times the effort and other random starts, 0 of 263 species and 2 of 32 saddles came out over 4 kJ/mol lower. The largest fall in a barrier was 41 kJ/mol (13%). The reaction enthalpies moved by a mean of 0.1 kJ/mol (0.04%). That leaves out 1 whose repeat hadn't ended.", "products_less_reactants": {"enthalpy_at_298_K_kJ_per_mol": {"ωB97M-V": 362.7, "PBE0-D3(BJ)": 371.0, "r²SCAN-D4": 384.8, "ωB97M(2)": 376.9, "CCSD(T)": 370.0}, "agreement": "The 5 values agree on its sign. They span 22 kJ/mol, or 6% of ωB97M-V's.", "its_parts_kJ_per_mol": {"ωB97M-V electronic energy": 372.4, "spin–orbit shift": -0.8, "PBE0-D3(BJ) zero-point energy": -10.9, "heating to 298 K": 1.9}, "PBE0-D3(BJ)_entropy_at_298_K_J_per_mol_K": 167, "ωB97M-V_Gibbs_energy_at_1_bar_kJ_per_mol": {"298 K": 313, "500 K": 277, "700 K": 241}, "D3(BJ)_dispersion's_part_of_PBE0's_value_kJ_per_mol": 7.0}, "the_broken_bond_in_PBE0-D3(BJ)": {"ligand": "NCO", "distances_Å": {"Nb–N": 1.93}, "bond_order": 0.95, "relaxed_force_constant_N_per_m": 385, "ligand's_intrinsic_charge_e": -0.31, "ligand's_Bader_charge_e": -0.53, "electronic_energy_to_part_the_unrelaxed_fragments_kJ_per_mol": 466, "their_relaxation_afterwards_kJ_per_mol": {"the rest": -84, "the ligand": -2}}, "ceilings_on_the_rate": {"method": "A rough ceiling, as no path was searched: the equilibrium constant, times the rate at which the two products would rejoin if every collision of hard spheres 5 Å across did so, and at most kT/h. A barrier to rejoining, a change of spin or the need to line up makes the real rate lower, perhaps by powers of ten. It's the forward rate alone, in the high-pressure limit, so a small molecule at a reactor's pressure can be far slower, and a surface far faster. The rates aren't checked against measurements, and an error of 10 kJ/mol changes one 8-fold at 300 °C. The methods share their entropies, whose error can be tenfold too, and isn't in the spread.", "200 °C": {"log10_of_the_rate_per_s": {"ωB97M-V": -21.3, "PBE0-D3(BJ)": -22.2, "r²SCAN-D4": -23.7, "ωB97M(2)": -22.9, "CCSD(T)": -22.1}, "spread_across_methods_in_powers_of_ten": 2.4, "in_ωB97M-V": {"set_by": "the products' parting", "ΔH_kJ_per_mol": 361, "log10_of_the_prefactor_of_exp(−ΔH/RT)_per_s": 18.6}}, "300 °C": {"log10_of_the_rate_per_s": {"ωB97M-V": -14.3, "PBE0-D3(BJ)": -15.0, "r²SCAN-D4": -16.3, "ωB97M(2)": -15.6, "CCSD(T)": -14.9}, "spread_across_methods_in_powers_of_ten": 2.0, "in_ωB97M-V": {"set_by": "the products' parting", "ΔH_kJ_per_mol": 361, "log10_of_the_prefactor_of_exp(−ΔH/RT)_per_s": 18.6}}, "400 °C": {"log10_of_the_rate_per_s": {"ωB97M-V": -9.3, "PBE0-D3(BJ)": -10.0, "r²SCAN-D4": -11.0, "ωB97M(2)": -10.4, "CCSD(T)": -9.9}, "spread_across_methods_in_powers_of_ten": 1.7, "in_ωB97M-V": {"set_by": "the products' parting", "ΔH_kJ_per_mol": 360, "log10_of_the_prefactor_of_exp(−ΔH/RT)_per_s": 18.6}}}, "species": [{"species": "NbF4(NCO)", "name": "tetrafluoro(isocyanato)niobium", "formula": "CF4NNbO", "spin": "singlet", "starts_relaxed": {"by the learned potential": 24, "by DFT, until clearly higher": 4}, "in_PBE0-D3(BJ)": {"bonds_to_the_centre": [{"ligand": "F", "count": 2, "distances_Å": {"Nb–F": 1.838}, "bond_order": 0.86, "relaxed_force_constant_N_per_m": 434, "ligand's_intrinsic_charge_e": -0.43}, {"ligand": "F", "count": 2, "distances_Å": {"Nb–F": 1.866}, "bond_order": 0.8, "relaxed_force_constant_N_per_m": 413, "ligand's_intrinsic_charge_e": -0.47}, {"ligand": "NCO", "count": 1, "distances_Å": {"Nb–N": 1.93}, "bond_order": 0.95, "relaxed_force_constant_N_per_m": 385, "ligand's_intrinsic_charge_e": -0.31}], "angles_degrees": {"F–Nb–F": [88, 128, 169], "F–Nb–N": [96, 116]}, "centre's_charge_e": {"intrinsic": 2.1, "Bader": 3.06}, "dipole_moment_D": 0.97, "highest_filled_level_eV": -10.09, "orbital_gap_eV": 6.54, "zero_point_energy_kJ_per_mol": 59.2, "entropy_at_298_K_J_per_mol_K": 401, "strongest_harmonic_infrared_bands_[cm⁻¹,km/mol]": [[472, 133], [695, 361], [724, 421], [1497, 171], [2374, 1982]], "atoms_Å": "Nb 0.000 0.000 0.000; F -1.283 -1.083 -0.748; F 1.128 -0.505 -1.398; F 0.394 1.746 -0.417; F -1.329 0.654 1.135; O 2.393 -1.761 3.096; C 1.745 -1.289 2.265; N 1.067 -0.795 1.398"}}, {"species": "NbF4", "name": "niobium tetrafluoride", "formula": "F4Nb", "spin": "doublet", "⟨S²⟩_in_ωB97M-V": 0.751, "starts_relaxed": {"by the learned potential": 16, "by DFT, until clearly higher": 6}, "in_PBE0-D3(BJ)": {"bonds_to_the_centre": [{"ligand": "F", "count": 4, "distances_Å": {"Nb–F": 1.856}, "bond_order": 0.85, "relaxed_force_constant_N_per_m": 442, "ligand's_intrinsic_charge_e": -0.47}], "angles_degrees": {"F–Nb–F": [100, 130]}, "centre's_charge_e": {"intrinsic": 1.89, "Bader": 2.62}, "centre's_intrinsic_spin_population": 0.93, "dipole_moment_D": 0.0, "highest_filled_level_eV": -6.53, "orbital_gap_eV": 3.97, "zero_point_energy_kJ_per_mol": 21.6, "entropy_at_298_K_J_per_mol_K": 336, "strongest_harmonic_infrared_bands_[cm⁻¹,km/mol]": [[164, 59], [657, 118], [711, 485]], "atoms_Å": "Nb 0.000 0.000 0.000; F 0.040 1.350 -1.274; F -0.853 -0.076 1.647; F 1.773 0.017 0.551; F -0.960 -1.292 -0.924"}}, {"species": "NCO", "name": "the neutral radical of the isocyanato ligand", "formula": "CNO", "smiles": "[N]=C=O", "spin": "doublet", "⟨S²⟩_in_ωB97M-V": 0.764}], "run_times": ["search over shapes, conformers and spins, with the learned potential OrbMol-v2, 3 runs (3 to 8 atoms): 10 to 24 s each on 4 vCPUs (AMD EPYC, Intel Xeon).", "PBE0-D3(BJ) relaxations and vibrations, in the DFT code, 3 runs (3 to 8 atoms): 67 to 845 s each on 4 vCPUs (AMD EPYC, Intel Xeon).", "single points in four functionals, with PBE0's charges and bond orders, in the DFT code, 3 runs (3 to 8 atoms): 20 to 120 s each on 4 vCPUs (AMD EPYC).", "PBE0 single points without and with spin–orbit coupling, in the DFT code, 3 runs (3 to 8 atoms): 14 to 21 s each on 4 vCPUs (AMD EPYC).", "CCSD(T) in a triple-zeta basis, and MP2 in a quadruple-zeta one, in the DFT code (8 atoms): 97 s on 16 vCPUs (AMD EPYC).", "CCSD(T) in a triple-zeta basis, and MP2 in a quadruple-zeta one, in the DFT code (5 atoms): 115 s on 8 vCPUs (AMD EPYC).", "CCSD(T) in a triple-zeta basis, and MP2 in a quadruple-zeta one, in the DFT code (3 atoms): 20 s on 4 vCPUs (AMD EPYC).", "PBE0-D3(BJ) single points of the two unrelaxed fragments, in the DFT code (5 atoms): 19 s on 4 vCPUs (AMD EPYC)."]}